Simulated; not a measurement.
{"material": "amorphous Ca₀.₆La₀.₄O₁.₂ on 4H-SiC", "family": "amorphous insulators on GaN and silicon carbide", "design": {"channel": "4H-SiC", "host": "Ca", "guest": "La", "share": 0.4, "nitrogen": 0}, "what": "one cell of amorphous Ca₀.₆La₀.₄O₁.₂", "formula": "Ca27La18O54", "method": "Quenched from the melt with the learned potential PET-MAD, which also gave the vibrations, and relaxed with its cell in r²SCAN (our DFT code). The gap with vibrations is from one snapshot, so its difference from the gap at rest is noisy. A gap is at Γ. It passes over one filled level for every 20 anions, and up to as many empty ones that are spread over fewer than ten atoms. The optical permittivity is from r²SCAN in VASP.", "check_against_measurements": {"summary": "Barriers for holes were compared with 18 photoemission values from three groups, mostly of simple oxides on GaN. A change of insulator within one group's values was 0.63 eV off, against 1.03 eV for predicting no change, but among the metal oxides alone it was hardly better than predicting no change. Barriers for electrons failed the same check (1.6 eV off, no better than no change), and oxynitrides, the interface's own dipole and the other properties are unchecked.", "properties": {"barrier for holes": {"bar": "missed, with an error in a change of 0.63 eV, where 0.5 was allowed and predicting no change gives 1.03", "least_change_taken_as_resolved": "0.65 eV"}}, "failed": {"barrier for electrons": "an error in a change of 1.63 eV, against a bar of 0.50 and 1.60 for predicting no change"}}, "known_limit": "Against 12 measured cases on GaN and SiC, ten of this method's conduction edges were within about 0.8 eV, as often high as low. MgO's was about 3 eV too low, and that of an oxide of Al and Ti 1.5 eV too high. So a change in the barrier for electrons between insulators was no better than predicting none.", "caveats": ["By our own rule, a cell is partly crystallised if its cations' strongest Bragg peak is over half a perfect crystal's. Glassy ones have 0.15 to 0.4 of it, and some lie between.", "The hybrid's gaps of these glasses can miss those of real films by about 2 eV either way. Silica's is 9.9 eV against a measured 8.9 (Afanas'ev and Stesmans, 2000), and MgO's barriers on GaN are 2.3 eV for holes and 0.1 for electrons, against a measured 1.2 and 2.8 (Supardan and colleagues, 2019)."], "quench_ps": 13.8, "partly_crystallised": false, "density_g_cm3": 4.449, "optical_permittivity_zz": 3.714, "gap_ev": {"r2scan": 3.635, "hse06": 4.582, "dielectric_dependent_pbe0": 5.476, "dielectric_dependent_pbe0_with_vibrations": 5.122}, "cations": {"Ca": {"anions_around": 5.407, "median_bond_angstrom": 2.345}, "La": {"anions_around": 5.944, "median_bond_angstrom": 2.443}}, "largest_force_left_ev_angstrom": 0.019, "structure_from_learned_potential": {"lattice_angstrom": [[12.143, 0.0, 0.0], [0.0, 12.143, 0.0], [0.0, 0.0, 12.143]], "sites_fractional": [["La", 0.5801, 0.8157, 0.1721], ["La", 0.23, 0.329, 0.5706], ["O", 0.2693, 0.938, 0.2969], ["Ca", 0.5078, 0.0567, 0.4564], ["Ca", 0.8653, 0.1547, 0.9587], ["O", 0.2183, 0.6143, 0.2352], ["La", 0.0739, 0.6668, 0.9399], ["Ca", 0.9354, 0.4333, 0.0192], ["O", 0.6568, 0.9463, 0.5901], ["O", 0.6991, 0.0956, 0.8896], ["Ca", 0.6243, 0.2951, 0.8923], ["O", 0.1823, 0.5379, 0.8653], ["La", 0.7426, 0.9064, 0.9335], ["Ca", 0.3643, 0.8294, 0.4169], ["O", 0.9224, 0.6914, 0.594], ["O", 0.6022, 0.391, 0.7075], ["O", 0.4587, 0.6609, 0.4457], ["La", 0.7143, 0.3331, 0.5458], ["O", 0.525, 0.2223, 0.0188], ["O", 0.008, 0.361, 0.1759], ["Ca", 0.4093, 0.2946, 0.35], ["Ca", 0.663, 0.0924, 0.7096], ["La", 0.167, 0.2392, 0.1138], ["O", 0.9593, 0.9762, 0.9546], ["O", 0.8311, 0.2052, 0.6699], ["O", 0.5291, 0.9851, 0.1017], ["O", 0.9406, 0.5395, 0.8334], ["O", 0.2054, 0.7923, 0.013], ["Ca", 0.8034, 0.6284, 0.7439], ["O", 0.515, 0.1565, 0.3002], ["La", 0.5245, 0.5569, 0.5955], ["O", 0.7684, 0.8451, 0.11], ["Ca", 0.4685, 0.2707, 0.6429], ["O", 0.2448, 0.3829, 0.0381], ["Ca", 0.5597, 0.5591, 0.3188], ["Ca", 0.3348, 0.5155, 0.7761], ["Ca", 0.1874, 0.7963, 0.1995], ["La", 0.3143, 0.042, 0.6829], ["O", 0.9725, 0.5983, 0.0938], ["Ca", 0.4041, 0.7759, 0.9243], ["O", 0.6696, 0.6912, 0.6113], ["O", 0.1062, 0.7456, 0.7593], ["La", 0.339, 0.5316, 0.113], ["Ca", 0.6419, 0.8008, 0.4393], ["Ca", 0.9941, 0.8926, 0.7682], ["Ca", 0.8578, 0.7075, 0.2044], ["O", 0.3456, 0.16, 0.5214], ["O", 0.1976, 0.7426, 0.4712], ["O", 0.5234, 0.8981, 0.3441], ["O", 0.0154, 0.2728, 0.9243], ["O", 0.2646, 0.2003, 0.2734], ["O", 0.4246, 0.6788, 0.7509], ["O", 0.8077, 0.1164, 0.1335], ["O", 0.0114, 0.8305, 0.245], ["O", 0.4827, 0.1194, 0.7485], ["O", 0.0888, 0.1883, 0.5132], ["Ca", 0.8047, 0.5939, 0.4773], ["Ca", 0.0137, 0.137, 0.6721], ["O", 0.4557, 0.6884, 0.0875], ["O", 0.5656, 0.8691, 0.876], ["Ca", 0.8028, 0.8332, 0.6218], ["O", 0.6826, 0.691, 0.2924], ["O", 0.2776, 0.089, 0.042], ["O", 0.7917, 0.3381, 0.9448], ["La", 0.0055, 0.7844, 0.4314], ["La", 0.1676, 0.083, 0.3755], ["La", 0.0603, 0.5704, 0.6676], ["O", 0.1338, 0.0307, 0.7594], ["La", 0.8962, 0.2336, 0.2439], ["La", 0.1723, 0.9715, 0.9437], ["O", 0.9216, 0.982, 0.6196], ["O", 0.3835, 0.8932, 0.5906], ["O", 0.4055, 0.4081, 0.5124], ["O", 0.8302, 0.8, 0.8027], ["O", 0.8638, 0.4589, 0.602], ["O", 0.1249, 0.4444, 0.4368], ["O", 0.3346, 0.9368, 0.8472], ["Ca", 0.0529, 0.5252, 0.255], ["Ca", 0.6206, 0.1412, 0.151], ["O", 0.0663, 0.3541, 0.6862], ["O", 0.9375, 0.6265, 0.3567], ["La", 0.2799, 0.564, 0.4196], ["O", 0.4075, 0.4659, 0.2682], ["Ca", 0.9835, 0.3441, 0.5038], ["O", 0.0356, 0.109, 0.2343], ["Ca", 0.924, 0.9624, 0.1479], ["Ca", 0.2672, 0.75, 0.6557], ["La", 0.4729, 0.0599, 0.9343], ["Ca", 0.1711, 0.3501, 0.861], ["O", 0.2466, 0.5577, 0.6224], ["O", 0.6485, 0.4897, 0.461], ["O", 0.3145, 0.3296, 0.7403], ["O", 0.8215, 0.8765, 0.4315], ["Ca", 0.3853, 0.0543, 0.2041], ["La", 0.8904, 0.3566, 0.7779], ["O", 0.8433, 0.242, 0.4231], ["La", 0.8023, 0.0546, 0.4928], ["Ca", 0.5348, 0.8306, 0.6972], ["O", 0.6204, 0.1733, 0.544]]}, "structure_after_r2scan": {"lattice_angstrom": [[11.741, -0.059, 0.7], [-0.059, 11.81, -1.107], [0.7, -1.107, 12.113]], "sites_fractional": [["La", 0.586, 0.7559, 0.1478], ["La", 0.2746, 0.3699, 0.5788], ["O", 0.2474, 0.9058, 0.2706], ["Ca", 0.4958, 0.0907, 0.5136], ["Ca", 0.9544, 0.1412, 0.9761], ["O", 0.2206, 0.5924, 0.2201], ["La", 0.9211, 0.7116, 0.9407], ["Ca", 0.0117, 0.4768, 0.0652], ["O", 0.6148, 0.9585, 0.5734], ["O", 0.8107, 0.1057, 0.8729], ["Ca", 0.6975, 0.2407, 0.0179], ["O", 0.1747, 0.4924, 0.9598], ["La", 0.7133, 0.9457, 0.9497], ["Ca", 0.3424, 0.8352, 0.3895], ["O", 0.9046, 0.7056, 0.6], ["O", 0.6111, 0.466, 0.6685], ["O", 0.4447, 0.6791, 0.4301], ["La", 0.6901, 0.3309, 0.5057], ["O", 0.5315, 0.1585, 0.1212], ["O", 0.0419, 0.3738, 0.1952], ["Ca", 0.4577, 0.2747, 0.2926], ["Ca", 0.6882, 0.1242, 0.7475], ["La", 0.2, 0.2365, 0.1438], ["O", 0.9725, 0.9264, 0.9505], ["O", 0.8593, 0.2219, 0.6625], ["O", 0.5316, 0.9036, 0.053], ["O", 0.888, 0.5399, 0.8182], ["O", 0.2386, 0.7763, 0.9851], ["Ca", 0.7579, 0.5857, 0.7087], ["O", 0.5861, 0.1765, 0.3755], ["La", 0.4726, 0.5871, 0.6227], ["O", 0.7727, 0.832, 0.0971], ["Ca", 0.5057, 0.3317, 0.7447], ["O", 0.3153, 0.2929, 0.989], ["Ca", 0.5748, 0.5215, 0.321], ["Ca", 0.2314, 0.6115, 0.8338], ["Ca", 0.1487, 0.7552, 0.1633], ["La", 0.2291, 0.0755, 0.6603], ["O", 0.98, 0.6645, 0.0918], ["Ca", 0.4298, 0.7796, 0.936], ["O", 0.6476, 0.6781, 0.5666], ["O", 0.0819, 0.7117, 0.7837], ["La", 0.3458, 0.4999, 0.0707], ["Ca", 0.6074, 0.8008, 0.4295], ["Ca", 0.9523, 0.8442, 0.7491], ["Ca", 0.8507, 0.7438, 0.2401], ["O", 0.3623, 0.2182, 0.6407], ["O", 0.1703, 0.7266, 0.465], ["O", 0.5158, 0.9027, 0.3027], ["O", 0.0714, 0.2005, 0.8353], ["O", 0.2875, 0.1733, 0.285], ["O", 0.3849, 0.751, 0.7533], ["O", 0.7887, 0.1122, 0.1213], ["O", 0.0056, 0.8926, 0.2675], ["O", 0.5853, 0.2505, 0.8802], ["O", 0.0848, 0.1037, 0.5242], ["Ca", 0.8019, 0.5855, 0.4526], ["Ca", 0.9715, 0.0878, 0.7], ["O", 0.4703, 0.642, 0.0281], ["O", 0.5895, 0.9757, 0.8217], ["Ca", 0.7221, 0.8368, 0.6575], ["O", 0.6731, 0.6668, 0.2716], ["O", 0.2767, 0.0523, 0.0495], ["O", 0.8746, 0.3325, 0.0163], ["La", 0.9906, 0.8156, 0.4638], ["La", 0.1187, 0.0515, 0.3276], ["La", 0.0371, 0.5588, 0.6288], ["O", 0.1108, 0.9316, 0.7086], ["La", 0.8717, 0.2757, 0.2359], ["La", 0.1813, 0.928, 0.9126], ["O", 0.868, 0.9514, 0.6222], ["O", 0.3529, 0.9394, 0.5582], ["O", 0.4438, 0.4285, 0.4622], ["O", 0.7727, 0.7801, 0.8237], ["O", 0.8654, 0.4572, 0.5565], ["O", 0.1317, 0.4276, 0.4547], ["O", 0.3258, 0.0232, 0.8087], ["Ca", 0.0704, 0.5212, 0.3233], ["Ca", 0.6276, 0.0523, 0.2205], ["O", 0.0866, 0.3826, 0.6912], ["O", 0.9428, 0.6523, 0.3496], ["La", 0.3009, 0.5558, 0.3928], ["O", 0.4247, 0.4449, 0.2262], ["Ca", 0.9855, 0.2894, 0.527], ["O", 0.0343, 0.1267, 0.1618], ["Ca", 0.9166, 0.97, 0.1412], ["Ca", 0.2329, 0.7743, 0.6372], ["La", 0.4413, 0.1278, 0.9458], ["Ca", 0.2203, 0.3321, 0.8451], ["O", 0.2561, 0.5777, 0.6081], ["O", 0.7314, 0.4174, 0.3399], ["O", 0.352, 0.4536, 0.7515], ["O", 0.7955, 0.8645, 0.406], ["Ca", 0.3809, 0.0004, 0.1782], ["La", 0.9177, 0.347, 0.8148], ["O", 0.8693, 0.199, 0.399], ["La", 0.7834, 0.0465, 0.4938], ["Ca", 0.4628, 0.9141, 0.6981], ["O", 0.6196, 0.2003, 0.611]]}, "run_times": ["r²SCAN and HSE06 on the channel's crystal in our DFT code (8 atoms): 8 s on 16 vCPUs (Intel Xeon).", "melt, quench and vibrations of the glass with PET-MAD, 6 runs (99 atoms): 1,885 to 1,964 s each on 4 vCPUs (AMD EPYC).", "r²SCAN relaxation of the glass in our DFT code, 6 runs (99 atoms): 185 to 927 s each on 16 vCPUs (AMD EPYC, Intel Xeon).", "levels of the glass in our DFT code, once with HSE06 and twice with dielectric-dependent PBE0, 6 runs (99 atoms): 221 to 698 s each on 16 vCPUs (AMD EPYC).", "melt and quench of the insulator on the channel with PET-MAD, 10 runs (279 atoms): 1,130 to 1,645 s each on 16 vCPUs (AMD EPYC, Intel Xeon).", "r²SCAN relaxation of the stack in our DFT code, 10 runs (375 atoms): 328 to 1,493 s each on 16 vCPUs (Intel Xeon)."]}